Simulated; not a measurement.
{"formula": "Tb2InGe2", "space_group": "P4/mbm", "property": "plasma frequency and Fermi velocity", "method": {"name": "r²SCAN", "program": "Our DFT code and BoltzTraP2 26.3.1", "known_error": "In our tests on 28 metals, its plasma frequencies missed the measured ones by 13% in the median and were mostly too high, most of all in the magnets Fe and FeSn, at 1.7 and 2.6 times the measured."}, "notes": ["BoltzTraP2 interpolated the bands from 1500 irreducible k-points. The sums over the Fermi surface are at 300 K, without spin–orbit coupling. The plasma frequency is Drude's, unscreened. All electrons are taken to have one mean free path λ, which isn't calculated. Correlations that make electrons heavier are left out.", "The remaining notes are on the crystal's structure and ground state.", "Tb is calculated as trivalent, with its 4f electrons held in the core, so their moment and levels are left out. Its PAW file is pslibrary's, regenerated with an added f projector that was set by agreement with VASP."], "structure": {"cell": {"a": 7.365, "c": 4.205}, "sites": [["Tb", "4g", 0.1789, 0.6789, 0], ["In", "2b", 0, 0, 0.5], ["Ge", "4h", 0.3795, 0.8795, 0.5]], "relaxed_in": "r²SCAN", "starting_structure": "a measured one from the Crystallography Open Database"}, "values": {"plasma_frequency_eV": 3.64, "rms_fermi_velocity_1e5_m_per_s": 5.27, "resistivity_times_mean_free_path_1e-16_ohm_m2": 20.3, "lowest_plasma_frequency_eV": 3.43, "highest_plasma_frequency_eV": 4.02, "resistivity_times_mean_free_path_along_best_axis_1e-16_ohm_m2": 16.2, "resistivity_times_mean_free_path_along_worst_axis_1e-16_ohm_m2": 23.3}, "ground_state": {"method": "r²SCAN", "program": "our DFT code", "energy_above_hull_meV_per_atom": 0, "magnetic_order_without_4f_moments": "none"}, "notes_on_the_results": {"notes": ["The plasma frequency is 3.43 eV in the ab plane and 4.02 along c, with a root mean square of 3.64. On their own k-mesh, these sums have 0.42 states per eV and atom at the Fermi level.", "The resistivity times λ is 23.3 × 10⁻¹⁶ Ω m² in the ab plane and 16.2 along c, with a harmonic mean of 20.3."]}, "run_times": {"this_property": ["Our DFT code, r²SCAN single point with band energies (10 atoms, 192 k-points, bands at 48 k-points): 24 s on 4 vCPUs (AMD EPYC).", "Our DFT code, r²SCAN single point with band energies, 8 runs (10 atoms, 192 k-points): from 9 s (bands at 240 k-points) to 46 s (bands at 1,500 k-points) on 16 vCPUs, summing to 2.4 min.", "BoltzTraP2, band interpolation and Boltzmann transport, 5 runs (10 atoms, 5 bands): from 5 s (48 irreducible k-points) to 21 s (1,500 irreducible k-points) on 4 vCPUs (AMD EPYC), summing to 47 s.", "Together these used 43 vCPU-minutes."]}}